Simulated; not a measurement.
{"formula": "K2WCl2F4", "space_group": "C2/m", "property": "relaxed structure and formation energy", "method": {"name": "r²SCAN+U (U = 3 eV on W)", "program": "dft", "known_error": "On oxides and halides with a U in our tests, it missed measured formation enthalpies by 0.03 eV per atom and volumes by 1% on average. Its competing phases and elements may have used any of our builds. Put on one zero, their energies agreed within 0.13 meV per atom in nine of ten, but about one magnetic run in fifty ended in another state."}, "notes": ["The values with spin–orbit coupling rest on a further run, with no atom moved and the spins started along c. All the others leave it out.", "The hull is built from a list of measured and predicted phases of these elements, in the same method. Most of those were relaxed by a learned potential and then loosely by DFT, which in a few left the potential's cell as it was.", "The energies of the metals with a U, and of O₂, F₂ and Cl₂, each have a shift that is fitted to measured formation enthalpies.", "In our tests on fluorides of Cr and Co, the method favoured the metal's higher valence by about 0.2 eV per metal atom, which bears on the energy above the hull.", "The formation energy is relative to bcc K, W's fitted energy, Cl₂'s fitted energy and F₂'s fitted energy.", "Our list of phases has no other structure of this formula, so none was compared.", "Its gap is called direct or indirect in the zone of the magnetic cell, which is twice as large as the crystal's primitive cell and folds its bands.", "The formation energy isn't corrected for spin–orbit coupling.", "The gap in r²SCAN+U may be too narrow, but a U on Mo or W can also open a gap in a crystal that is really a metal.", "The magnetic orders were compared without spin–orbit coupling, which is strong on W, and can change which is lowest.", "r²SCAN+U can choose the wrong magnetic order, or give one to a crystal that really has none."], "caution": "Some of these results are doubtful; see the notes after them.", "structure": {"cell": {"a": 11.896, "b": 5.975, "c": 5.042, "beta": 93.68}, "sites": [["K", "4i", 0.362, 0, 0.3477], ["W", "2a", 0, 0, 0], ["Cl", "4i", 0.1869, 0, 0.8222], ["F", "8j", 0.0493, 0.2371, 0.2472]], "relaxed_in": "r²SCAN+U (U = 3 eV on W)", "before_relaxation": {"source": "a calculated one from the Alexandria database", "space_group": "C2/m", "cell": {"a": 12.209, "b": 6.067, "c": 5.216, "beta": 94.27}, "sites": [["K", "4i", 0.3609, 0, 0.3561], ["W", "2a", 0, 0, 0], ["Cl", "4i", 0.1854, 0, 0.8334], ["F", "8j", 0.048, 0.2384, 0.2474]]}}, "values": {"formation_energy_eV_per_atom": -2.546, "energy_above_hull_meV_per_atom": 0, "band_gap_eV": 2.68, "gap_is_direct": true, "least_direct_gap_eV": 2.68, "density_g_per_cm3": 3.8, "volume_Å3_per_atom": 19.87, "magnetic_order": "antiferromagnetic", "kind_of_order_is_decided_in_this_method": false, "net_moment_μB_per_formula_unit": 0.0, "band_gap_with_spin_orbit_eV": 2.67, "dimensions_of_bonding": 3, "is_polar": false, "nearest_neighbours_Å": {"W–F": 1.95, "W–Cl": 2.45, "K–F": 2.73}, "neighbours": {"K": "4 F (2 at 2.73 and 2 at 2.80 Å) and 4 Cl (2 at 3.15, 1 at 3.26 and 1 at 3.27 Å)", "W": "4 F at 1.95 Å and 2 Cl at 2.45 Å [WF₄Cl₂ octahedron, angles 87 to 93°]", "Cl": "1 W at 2.45 Å and 4 K (2 at 3.15, 1 at 3.26 and 1 at 3.27 Å)", "F": "1 W at 1.95 Å and 2 K at 2.73 and 2.80 Å"}, "shortest_distances_of_other_pairs_Å": {"K–K": 3.53, "K–W": 3.88}, "lowest_mixture_of_other_formulas": [{"formula": "K2WF7", "space_group": "P2_1/c", "share_of_atoms": 0.635, "formation_energy_eV_per_atom": -3.019, "structure_is_by_analogy": true}, {"formula": "K3W2Cl9", "space_group": "R3", "share_of_atoms": 0.296, "formation_energy_eV_per_atom": -1.58, "structure_is_from": "our own calculations"}, {"formula": "KCl", "space_group": "Fm-3m", "share_of_atoms": 0.064, "formation_energy_eV_per_atom": -2.226, "structure_is_from": "the Materials Project"}, {"formula": "W", "share_of_atoms": 0.005}], "energy_above_that_mixture_meV_per_atom": -19}, "notes_on_the_results": {"notes": ["DFT reaches this structure both by itself and after a learned potential has taken the relaxation's first steps. No distortion of lower symmetry was looked for, except any that an order of spins or orbitals brings, so the crystal may be unstable against one.", "The lowest orders that were compared lie within 1 meV per magnetic atom of each other, so in this method the crystal would order only below about 10 K, if at all, unless other pairs of spins couple more strongly.", "The lowest calculated mixture of competing phases rests on the fitted energy of W, with which that metal's compounds are usually off by 0.1 eV for each of its atoms, and seldom by over 0.3. Alloys and other metal-rich compounds of W are left out in r²SCAN+U, and one of them might lower the mixture.", "The magnetic order is undecided, since the lowest states are too close to rank with confidence.", "The gap depends on the order: in r²SCAN+U and on the same k-points, another state, with a net moment of 2.0 μB per formula unit, has a gap that is 0.14 eV narrower.", "Occupations of the d shells' natural orbitals, out of 1 for each spin, with U = 3 eV on W: W, majority 0.99, 0.98, 0.32, 0.29, 0.21 and minority 0.30, 0.27, 0.17, 0.14, 0.13.", "The electrons with a U may settle in several states, and this is the lowest that a search found in this cell."]}, "run_times": {"relaxation_and_ground_state": ["The learned potential PET-MAD, first guess at the structure, which DFT may not use (9 atoms): 9 s on 4 vCPUs (AMD EPYC).", "r²SCAN+U single point, 14 runs: from 4 s (9 atoms, 32 k-points, light settings) to 18 s (18 atoms, 16 k-points, spin-polarised, light settings) on 4 vCPUs, summing to 2.2 min.", "r²SCAN+U single point, 5 runs (spin-polarised): from 5 s (18 atoms, 24 k-points, light settings) to 24 s (18 atoms, 120 k-points) on 16 vCPUs, summing to 56 s.", "r²SCAN+U search for the lowest filling of the orbitals, 3 runs (spin-polarised, light settings): from 19 s to 26 s (both of those: 9 atoms, 18 k-points) on 4 vCPUs, summing to 67 s.", "r²SCAN+U relaxation (9 atoms, 48 k-points, spin-polarised, 6 steps): 11 s on 16 vCPUs (AMD EPYC).", "r²SCAN+U relaxation (9 atoms, 36 k-points, spin-polarised, 5 steps): 17 s on 4 vCPUs (AMD EPYC).", "r²SCAN+U single point with band energies, 3 runs (18 atoms, spin-polarised): from 9 s (120 k-points, bands at 12 k-points) to 19 s (120 k-points, bands at 74 k-points) on 16 vCPUs, summing to 38 s.", "r²SCAN+U+SOC single point with band energies (18 atoms, 16 k-points, bands at 12 k-points): 17 s on 16 vCPUs (AMD EPYC).", "Together these used 48 vCPU-minutes."]}}